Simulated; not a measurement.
{"formula": "ErCrO4", "space_group": "I4_122", "property": "pair of antisites", "of": {"defect": "Cr and Er on each other's sites", "charge": 0}, "method": {"name": "r²SCAN+U (U = 1 eV on Cr) supercell, relaxed in a fixed cell", "program": "our DFT code", "known_error": "It wasn't checked against measurement; in our tests larger cells changed it by up to 0.52 eV, and may change it by more where the two atoms aren't neighbours or leave their sites."}, "notes": ["Two nearby atoms of unlike elements, from among Cr and Er, were exchanged in a ferromagnetic supercell of 72 atoms that repeats every 10.0 Å, and all atoms were relaxed in the fixed cell.", "Only the neutral defect was calculated, though in a crystal with a gap a charged one may cost less.", "The remaining notes are on the crystal's structure and ground state.", "Er is calculated as trivalent, with its 4f electrons held in the core, so their moment and levels are left out. Its PAW file is pslibrary's, regenerated with an added f projector that was set by agreement with VASP.", "r²SCAN+U can choose the wrong magnetic order, or give one to a crystal that really has none.", "With a U, an order of the d orbitals can distort a crystal far more than it really does."], "caution": "Some of these results are doubtful; see the notes after them.", "structure": {"cell": {"a": 7.046, "c": 6.193}, "sites": [["Er", "4a", 0, 0, 0], ["Cr", "4b", 0, 0, 0.5], ["O", "16g", 0.0048, 0.6841, 0.9256]], "relaxed_in": "r²SCAN+U (U = 1 eV on Cr)", "starting_structure": "a measured one from the Crystallography Open Database"}, "values": {"energy_to_exchange_two_nearby_atoms_eV": 4.12}, "ground_state": {"method": "r²SCAN+U", "program": "our DFT code", "energy_above_hull_meV_per_atom": 0, "magnetic_order_without_4f_moments": "ferromagnetic"}, "notes_on_the_results": {"notes": ["The pair is Cr–Er (3.10 Å), whose exchange takes 4.12 eV.", "The mean distance to the atoms that were nearest to each site goes from 1.69 to 2.07 Å with Er on Cr's site (4 O) and from 2.33 to 2.31 Å with Cr on Er's site (8 O, which end at 1.86 to 3.00 Å). Those atoms are each site's nearest before the swap, and needn't be so afterwards. The distances that shorten by 0.4 Å or more, to under 3.6 Å, are 2 Cr–O from 2.39 to 1.87 Å, 1 Er–O from 3.75 to 3.21 Å, 1 Er–O from 3.81 to 3.39 Å and 1 O–O from 3.33 to 2.87 Å. One O atom moves by 0.6 Å.", "The exchanged atoms' moments: Cr +2.3 μB, against +0.8 on its own site. Each is counted in a sphere whose size follows the atom's shortest bond, so part of a change can come from that. The crystal's gap in r²SCAN+U is 0.38 eV, and the swap leaves no level deep in it, and no free electrons or holes.", "With a U, electrons can settle in several states. Those beside the swap weren't fully searched, and no start moved an electron between atoms, so a lower state may have been missed.", "The swap is set against the supercell relaxed without it, which lies 0.02 eV above the undistorted crystal. A learned potential (PET-OMat) gave DFT its first guess. It also pushed the atoms around this pair to look for other minima, and the lowest that it reached in that way led DFT to the form that counts. Also relaxed: the same pair from its first guess, 0.02 eV higher.", "The remaining notes are on the crystal's structure and ground state.", "The crystal's structure is within 0.1 Å of space group I4_1/amd.", "The crystal's relaxation began in space group I4_1/amd with 12 atoms in the primitive cell, and didn't keep that symmetry.", "In our tests on oxides of tetravalent or pentavalent Cr, so narrow a gap in r²SCAN with a U was typically a quarter of HSE06's. So it may be several times too narrow, though the only one that we could set against measurement was too wide."]}, "run_times": {"this_property": ["The learned potential PET-OMat, relaxations of a supercell with an antisite pair (72 atoms, 1 defect position): 2.5 min on 16 vCPUs (AMD EPYC).", "Our DFT code, r²SCAN+U relaxation in a fixed cell, 3 runs (72 atoms, 16 k-points, spin-polarised): from 8.9 min (12 steps) to 18 min (11 steps) on 16 vCPUs (Intel Xeon), summing to 37 min.", "Our DFT code, r²SCAN+U single point, 6 runs (spin-polarised): from 30 s (12 atoms, 288 k-points) to 8.0 min (72 atoms, 48 k-points) on 16 vCPUs, summing to 25 min.", "Our DFT code, r²SCAN+U single point (12 atoms, 96 k-points, spin-polarised): 32 s on 4 vCPUs (Intel Xeon).", "Together these used 17 vCPU-hours.", "Its runs, timed or not, include those on the perfect crystal."]}}